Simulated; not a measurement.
{"material": "amorphous SiO₂/largely crystalline HfO₂ with an oxide layer of 75% Y and 25% Ta", "family": "dipole layers between amorphous silica and largely crystalline hafnia", "design": {"dopant": "Y", "codopant": "Ta", "share": 25}, "added_cations_1e14_per_cm2": {"Ta": 1.81, "Y": 5.44}, "method": "Learned potentials made this structure. NEP89 quenched the two films, and PET-MAD relaxed them, and then, with every mass set to 25 u, melted the middle of the stack at 5000 K, held it at 3200 K for 4.5 ps, cooled it to 1400 K in 9 ps and then to 100 K, and relaxed it. r²SCAN at 500 eV (PAW, Γ point, dipole correction) then relaxed it for up to 12 steps, towards 0.12 eV/Å. Atoms tagged 0 stayed where the potentials put them, and those tagged 2 moved as one body. The undoped stacks' and crystalline oxides' values were calculated beforehand in the DFT code, with the same PAW files. A threshold shift is the vacuum step of a blank, which is the same stack with a layer of HfO₂, less this stack's.", "check_against_measurements": "This method missed its check: for six elements, differences between mean shifts were 0.32 V off, where 0.25 was allowed and predicting no change gives 0.44. That supports a large change's direction, and not its size. The other quantities are unchecked. Measured with Y alone, in other stacks: −0.14 V for 0.1 nm of its oxide, and −0.22 V for 0.7 nm (Zheng et al., IEEE Transactions on Electron Devices, 2022).", "limits": "There is no silicon channel, gate metal or fixed charge, and the layer was put at the interface by hand. The potentials have no explicit long-range electrostatics. PET-MAD's energies favour large dipoles more than r²SCAN's do, so it probably exaggerates differences between layers. The slab's free faces can set its gap. The melt's height is fixed by an assumed volume for each oxide, which the added thickness mostly repeats.", "note": "This is one small glass. Its step scatters from glass to glass by 0.6 to 1.2 V, depending on the layer, so only the mean of many is a prediction. A state's shares are as the DFT code divides it among the atoms, and another division would give other shares.", "zero_of_the_shifts": "The blank only adds HfO₂ to HfO₂, which should shift nothing, yet its vacuum step lies 0.26 ± 0.05 V from that of the stack with no layer, for an unknown cause. So the zero of these shifts is unsure by about that much, and those from the blank were mostly more negative than the measured ones. This layer's mean shift is negative from the blank and positive from the stack with no layer, so the calculation doesn't show which way it moves a threshold.", "threshold_shift_of_all_cells_V": {"mean": -0.205, "standard_error": 0.072, "cells": 128, "mean_from_the_stack_with_no_layer": 0.06}, "r2SCAN": {"vacuum_step_hafnia_less_silica_eV": -0.492, "slab_gap_eV": 2.707, "highest_filled_state_shares": {"Si": 0.0, "O": 0.95, "Hf": 0.03, "Y": 0.02, "Ta": 0.0}, "lowest_empty_state_shares": {"Si": 0.02, "O": 0.36, "Hf": 0.01, "Y": 0.01, "Ta": 0.61}, "threshold_shift_V": -1.048, "largest_force_left_eV_per_angstrom": 0.089, "dopants": {"Ta": {"effective_coordination_number": 4.32, "oxygen_bond_angstrom": 1.887, "share_of_its_oxygens_on_Si": 0.5, "share_of_its_oxygens_on_Hf": 0.12}, "Y": {"effective_coordination_number": 5.07, "oxygen_bond_angstrom": 2.245, "share_of_its_oxygens_on_Si": 0.27, "share_of_its_oxygens_on_Hf": 0.65}}, "Si_O_Si_bridges": 41, "oxygens_on_one_Si": 14, "O_O_bonds": 0}, "structure_from_the_learned_potentials": {"cell_angstrom": [10.5, 10.5, 30.0], "elements": "Si O Si O O O O Si Si Si O Si Si O O O O O Si O O O Si Si O O Si O O Si Si O Si O O O O O Si O O Si O O O O O Si Si O O O O Si Si O O O O O O Si Si O O O O Si O Si O O O Hf Hf O Hf Hf O Hf Hf O O O O O O O O O Hf Hf Hf O O O O O O O Hf Hf Hf Hf O O O O Hf O O O Hf O O Hf O O O O O Hf O O O O O Hf O O O O Hf O Hf Hf Hf Hf O O O O O Hf Y O Y O O Y O Ta O O O Y Ta O Y O O Y O O O O", "tags": "1111100100001101100111010101011000010011100001010010110000011100101110112221112112112111112221111212111212121111121222121121221211121111121112211111111111111111111111", "positions_angstrom": [[6.396, 6.82, 9.899], [0.476, 0.345, 12.72], [1.51, 3.457, 11.002], [4.654, 1.22, 12.891], [7.123, 1.627, 13.684], [4.228, 0.771, 6.265], [3.615, 0.023, 8.62], [10.24, 6.959, 10.31], [8.544, 1.323, 6.381], [1.654, 8.799, 6.886], [7.317, 7.693, 6.363], [6.32, 3.353, 6.418], [8.169, 9.001, 11.077], [7.425, 3.41, 10.235], [10.498, 6.438, 8.807], [9.265, 5.896, 10.978], [9.486, 8.391, 10.372], [3.289, 8.769, 6.716], [4.272, 9.977, 7.235], [6.89, 8.056, 10.768], [1.512, 1.998, 14.76], [0.271, 6.552, 13.564], [1.027, 1.058, 6.097], [6.069, 3.16, 9.456], [3.034, 5.487, 8.282], [5.125, 2.224, 10.423], [7.544, 6.204, 7.005], [1.156, 7.108, 11.141], [8.376, 9.32, 8.246], [8.332, 2.274, 14.546], [0.537, 0.815, 14.352], [3.107, 3.1, 7.392], [0.102, 6.146, 7.227], [7.594, 2.522, 5.833], [7.888, 10.376, 5.966], [0.238, 2.491, 11.272], [9.104, 5.886, 6.698], [1.35, 9.315, 8.427], [4.395, 2.392, 11.848], [9.897, 0.382, 10.058], [1.181, 4.665, 11.986], [2.081, 4.222, 7.927], [1.308, 1.248, 7.702], [0.946, 4.78, 6.919], [2.177, 1.953, 5.318], [2.864, 2.779, 11.579], [8.712, 1.345, 8.026], [5.742, 0.791, 14.061], [7.343, 9.203, 6.966], [6.665, 4.953, 6.425], [8.915, 3.593, 13.79], [1.139, 9.95, 5.838], [7.274, 5.769, 16.61], [4.131, 5.673, 9.362], [8.544, 0.18, 9.15], [5.803, 9.532, 7.357], [6.145, 2.661, 7.896], [0.892, 7.412, 6.577], [7.179, 6.339, 8.584], [9.469, 1.147, 14.759], [1.548, 3.756, 9.406], [0.439, 0.884, 11.179], [2.012, 0.276, 8.814], [4.918, 3.121, 5.58], [3.516, 5.553, 10.867], [10.025, 1.533, 5.736], [1.842, 0.612, 10.379], [1.34, 6.181, 12.475], [5.232, 4.54, 9.22], [3.613, 2.255, 6.091], [4.884, 7.106, 9.373], [7.574, 10.403, 10.427], [1.92, 9.627, 22.833], [8.926, 7.955, 23.963], [0.187, 5.519, 22.354], [1.803, 9.779, 18.861], [8.94, 2.642, 21.746], [7.072, 8.038, 13.785], [8.935, 4.529, 22.86], [8.715, 5.077, 15.435], [3.502, 0.382, 19.638], [7.176, 6.71, 24.091], [7.287, 1.286, 17.825], [3.619, 6.287, 20.375], [5.424, 1.563, 23.537], [2.047, 7.71, 15.371], [0.097, 1.432, 17.767], [8.941, 4.37, 18.76], [5.529, 6.713, 18.479], [7.873, 3.012, 15.946], [3.667, 0.228, 23.37], [7.168, 0.227, 23.381], [5.423, 7.964, 23.956], [3.715, 8.944, 20.336], [7.173, 3.598, 21.282], [8.944, 9.796, 19.11], [0.193, 3.618, 21.328], [3.678, 9.15, 24.673], [1.936, 1.665, 19.856], [8.926, 1.559, 23.553], [8.954, 7.983, 20.276], [7.169, 5.323, 18.629], [5.46, 7.82, 20.204], [3.687, 5.522, 22.353], [1.653, 7.233, 18.222], [1.925, 1.563, 23.535], [5.318, 1.466, 19.635], [1.915, 7.056, 22.156], [8.933, 2.55, 17.791], [3.703, 3.63, 21.203], [7.183, 8.864, 20.785], [5.925, 9.69, 13.916], [1.938, 2.633, 21.731], [5.437, 4.536, 22.85], [1.635, 4.51, 18.311], [0.166, 0.225, 23.38], [5.417, 7.056, 22.15], [3.676, 6.708, 24.094], [0.905, 9.995, 15.267], [0.172, 9.145, 24.681], [3.724, 1.12, 21.595], [7.204, 0.25, 19.631], [7.166, 9.148, 24.682], [0.248, 8.947, 20.626], [1.936, 4.533, 22.852], [0.177, 6.704, 24.1], [7.135, 1.084, 21.546], [7.191, 5.52, 22.353], [0.152, 6.321, 20.269], [8.525, 7.135, 18.513], [3.834, 0.432, 17.645], [5.425, 9.628, 22.821], [5.283, 1.948, 17.437], [0.137, 1.078, 21.565], [1.886, 7.825, 20.12], [0.112, 5.705, 18.16], [5.432, 2.604, 21.726], [1.922, 7.959, 23.962], [4.561, 8.22, 16.157], [10.007, 6.438, 16.289], [8.942, 1.811, 19.792], [8.929, 7.052, 22.155], [8.92, 9.623, 22.836], [0.158, 0.379, 19.611], [6.781, 8.087, 17.174], [7.902, 6.096, 13.804], [8.16, 4.514, 11.953], [5.33, 1.299, 15.526], [8.419, 8.958, 12.661], [1.587, 2.812, 16.802], [5.889, 3.853, 18.36], [4.635, 5.56, 12.372], [6.201, 5.812, 11.259], [5.237, 6.817, 13.721], [8.041, 8.436, 15.398], [10.293, 8.073, 14.917], [3.691, 6.932, 15.132], [5.963, 9.36, 18.728], [3.798, 4.998, 18.411], [7.084, 6.21, 20.473], [3.704, 5.487, 16.172], [2.524, 9.342, 16.847], [4.984, 3.775, 12.678], [10.152, 3.938, 16.608], [2.895, 6.222, 13.199], [3.656, 3.058, 17.377]]}, "structure_after_r2SCAN": {"cell_angstrom": [10.5, 10.5, 30.0], "elements": "Si O Si O O O O Si Si Si O Si Si O O O O O Si O O O Si Si O O Si O O Si Si O Si O O O O O Si O O Si O O O O O Si Si O O O O Si Si O O O O O O Si Si O O O O Si O Si O O O Hf Hf O Hf Hf O Hf Hf O O O O O O O O O Hf Hf Hf O O O O O O O Hf Hf Hf Hf O O O O Hf O O O Hf O O Hf O O O O O Hf O O O O O Hf O O O O Hf O Hf Hf Hf Hf O O O O O Hf Y O Y O O Y O Ta O O O Y Ta O Y O O Y O O O O", "tags": "1111100100001101100111010101011000010011100001010010110000011100101110112221112112112111112221111212111212121111121222121121221211121111121112211111111111111111111111", "positions_angstrom": [[6.383, 6.823, 9.9], [0.279, 0.196, 12.637], [1.352, 3.406, 10.904], [4.247, 1.092, 12.731], [6.659, 1.376, 13.561], [4.228, 0.771, 6.265], [3.615, 0.023, 8.62], [10.145, 7.004, 10.276], [8.544, 1.323, 6.381], [1.654, 8.799, 6.886], [7.317, 7.693, 6.363], [6.32, 3.353, 6.418], [8.121, 9.005, 11.137], [7.346, 3.37, 10.267], [10.498, 6.438, 8.807], [9.025, 6.022, 10.831], [9.467, 8.469, 10.434], [3.289, 8.769, 6.716], [4.272, 9.977, 7.235], [6.839, 8.108, 10.713], [1.031, 1.738, 14.833], [-0.03, 6.361, 13.418], [1.027, 1.058, 6.097], [6.007, 3.136, 9.458], [3.034, 5.487, 8.282], [5.016, 2.174, 10.35], [7.544, 6.204, 7.005], [1.044, 7.097, 11.135], [8.376, 9.32, 8.246], [7.869, 2.024, 14.401], [0.11, 0.578, 14.28], [3.107, 3.1, 7.392], [0.102, 6.146, 7.227], [7.594, 2.522, 5.833], [7.888, 10.376, 5.966], [0.15, 2.385, 11.233], [9.104, 5.886, 6.698], [1.35, 9.315, 8.427], [4.237, 2.34, 11.752], [9.962, 0.34, 9.916], [0.862, 4.627, 11.789], [2.081, 4.222, 7.927], [1.308, 1.248, 7.702], [0.946, 4.78, 6.919], [2.177, 1.953, 5.318], [2.756, 2.892, 11.493], [8.712, 1.345, 8.026], [5.269, 0.577, 13.923], [7.343, 9.203, 6.966], [6.665, 4.953, 6.425], [8.454, 3.384, 13.72], [1.139, 9.95, 5.838], [6.653, 5.501, 16.459], [4.123, 5.697, 9.36], [8.544, 0.18, 9.15], [5.803, 9.532, 7.357], [6.145, 2.661, 7.896], [0.892, 7.412, 6.577], [7.179, 6.339, 8.584], [9.014, 0.9, 14.511], [1.444, 3.706, 9.325], [0.397, 0.79, 11.134], [2.012, 0.276, 8.814], [4.918, 3.121, 5.58], [3.436, 5.625, 10.829], [10.025, 1.533, 5.736], [1.851, 0.59, 10.392], [1.131, 6.081, 12.402], [5.196, 4.532, 9.244], [3.613, 2.255, 6.091], [4.889, 7.112, 9.318], [7.634, 10.448, 10.484], [1.167, 9.364, 22.699], [8.173, 7.693, 23.83], [-0.566, 5.256, 22.221], [1.079, 9.528, 18.768], [8.186, 2.389, 21.632], [6.702, 7.912, 13.666], [8.182, 4.267, 22.727], [8.154, 4.811, 15.389], [2.76, 0.149, 19.516], [6.424, 6.448, 23.958], [6.58, 1.007, 17.711], [2.902, 6.06, 20.246], [4.671, 1.301, 23.404], [1.538, 7.425, 15.264], [-0.695, 1.107, 17.656], [8.257, 4.135, 18.668], [4.852, 6.459, 18.345], [7.342, 2.696, 15.803], [2.914, -0.035, 23.237], [6.415, -0.035, 23.248], [4.67, 7.701, 23.823], [2.989, 8.708, 20.211], [6.419, 3.344, 21.161], [8.192, 9.529, 19.001], [-0.563, 3.362, 21.201], [2.926, 8.887, 24.54], [1.191, 1.453, 19.667], [8.174, 1.297, 23.42], [8.212, 7.723, 20.155], [6.496, 5.083, 18.489], [4.723, 7.558, 20.072], [2.934, 5.26, 22.22], [0.972, 6.989, 18.111], [1.173, 1.301, 23.402], [4.579, 1.215, 19.503], [1.162, 6.794, 22.023], [8.212, 2.29, 17.717], [2.956, 3.382, 21.058], [6.434, 8.614, 20.67], [5.464, 9.485, 13.694], [1.183, 2.379, 21.597], [4.684, 4.274, 22.717], [1.013, 4.25, 18.283], [-0.587, -0.037, 23.247], [4.664, 6.793, 22.017], [2.923, 6.446, 23.96], [0.365, 9.71, 15.158], [-0.581, 8.883, 24.548], [2.947, 0.874, 21.46], [6.455, -0.007, 19.524], [6.413, 8.886, 24.548], [-0.494, 8.686, 20.509], [1.183, 4.271, 22.718], [-0.576, 6.442, 23.966], [6.375, 0.835, 21.425], [6.439, 5.257, 22.219], [-0.573, 6.065, 20.138], [7.805, 6.898, 18.383], [3.057, 0.256, 17.501], [4.672, 9.366, 22.688], [4.601, 1.686, 17.298], [-0.583, 0.826, 21.431], [1.171, 7.58, 20.01], [-0.521, 5.413, 18.069], [4.682, 2.354, 21.606], [1.17, 7.696, 23.828], [3.995, 8.091, 16.081], [9.427, 6.176, 16.181], [8.193, 1.545, 19.693], [8.176, 6.79, 22.022], [8.167, 9.36, 22.702], [-0.592, 0.093, 19.497], [6.145, 7.876, 17.071], [7.664, 5.992, 13.728], [8.143, 4.527, 11.9], [4.783, 1.019, 15.382], [8.242, 8.833, 12.734], [0.954, 2.458, 16.904], [5.29, 3.56, 18.211], [4.497, 5.456, 12.353], [6.086, 5.858, 11.288], [4.936, 6.653, 13.783], [7.488, 8.267, 15.347], [9.758, 7.787, 14.767], [3.223, 6.732, 15.066], [5.213, 9.114, 18.606], [3.163, 4.751, 18.317], [6.356, 5.957, 20.34], [3.239, 5.326, 16.142], [1.882, 9.035, 16.77], [4.906, 3.668, 12.6], [9.547, 3.678, 16.602], [2.651, 5.994, 13.137], [3.038, 2.868, 17.205]]}, "run_times": ["melt and quench of 2 cells with the learned potential PET-MAD, 64 runs (166 atoms): 3,038 to 5,411 s each on 4 vCPUs (AMD EPYC).", "r²SCAN relaxation, 128 runs (166 atoms): 117 to 782 s each on 16 vCPUs (AMD EPYC, Intel Xeon).", "HSE06 single point, 4 runs (166 atoms): 373 to 841 s each on 16 vCPUs (AMD EPYC, Intel Xeon)."]}